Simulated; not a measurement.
{"formula": "Sr3Ta2O8", "space_group": "R-3m", "property": "Seebeck coefficient against doping and temperature", "of": {"carriers": "electrons"}, "method": {"name": "Boltzmann equation at a constant relaxation time, on HSE06's bands with spin–orbit coupling, as our own script fitted them to its levels and r²SCAN's", "program": "The DFT code and BoltzTraP2 26.3.1", "known_error": "In our only tests with gaps over 1 eV in r²SCAN, on three oxides and TiCoSb, whose gaps reach 2.2 eV, it fell short of all 14 measured coefficients, typically by a third."}, "notes": ["BoltzTraP2 interpolated the bands from 127 k-points that symmetry leaves distinct, and misses further points near the edges by about 2 meV.", "Each mass is that of one parabolic band with as many electrons and the same conductivity or Seebeck coefficient.", "The values without an axis are for grains of all orientations side by side.", "While one sign of carrier conducts, the coefficient depends on how the relaxation time changes with energy, and not on its length. The second set of values has scattering in proportion to the density of states, which in doped crystals missed measurements by more, nearly always falling short, and sometimes had the wrong sign.", "The highest power factor is sought among the dopings of 10¹⁷ to 10²¹ per cm³ that give the coefficient the carriers' own sign, and leave the Fermi level within 0.5 eV of the gap.", "Doping only moves the Fermi level in the static crystal's bands, which is crude at 10²¹ per cm³. Phonon drag and polarons are left out, and whether the crystal can be so doped or so heated isn't calculated.", "The remaining notes are on the crystal's structure and ground state.", "In a wide-gap oxide of Ti, V, Nb, Ta, Mo or W, the gap in r²SCAN is typically 0 to 15% below the measured edge of absorption, by our tests."], "caution": "Some of these results are doubtful; see the notes after them.", "values": {"net_doping_per_cm3": [1e+18, 1e+19, 1e+20, 1e+21], "seebeck_coefficient_microvolt_per_K": {"300 K": [-385, -196, -60, null], "600 K": [-476, -281, -111, null], "900 K": [-529, -332, -151, null]}, "seebeck_coefficient_with_scattering_by_density_of_states_microvolt_per_K": {"300 K": [-336, -155, -38, null], "600 K": [-427, -234, -77, null], "900 K": [-479, -284, -109, null]}, "seebeck_coefficient_by_axis_microvolt_per_K": {"a": {"300 K": [-386, -197, -60, null], "600 K": [-476, -281, -112, null], "900 K": [-529, -333, -152, null]}, "c": {"300 K": [-385, -196, -59, null], "600 K": [-475, -280, -110, null], "900 K": [-528, -331, -150, null]}}, "conductivity_over_relaxation_time_1e18_per_ohm_m_s": {"300 K": [0.065, 0.64, 6.2, null], "600 K": [0.063, 0.63, 6.1, null], "900 K": [0.061, 0.61, 6.0, null]}, "conductivity_over_relaxation_time_by_axis_1e18_per_ohm_m_s": {"a": {"300 K": [0.07, 0.69, 6.7, null], "600 K": [0.068, 0.68, 6.6, null], "900 K": [0.067, 0.66, 6.5, null]}, "c": {"300 K": [0.054, 0.54, 5.1, null], "600 K": [0.053, 0.53, 5.0, null], "900 K": [0.051, 0.51, 4.9, null]}}, "fermi_level_above_the_conduction_band_bottom_eV": {"300 K": [-0.05, 0.02, 0.17, null], "600 K": [-0.16, -0.03, 0.16, null], "900 K": [-0.28, -0.1, 0.14, null]}, "conductivity_mass_in_electron_masses": {"300 K": [0.44, 0.44, 0.46, null], "600 K": [0.45, 0.45, 0.46, null], "900 K": [0.46, 0.46, 0.47, null]}, "seebeck_mass_in_electron_masses": {"300 K": [0.43, 0.43, 0.44, null], "600 K": [0.44, 0.44, 0.44, null], "900 K": [0.44, 0.44, 0.44, null]}, "highest_power_factor_over_relaxation_time_1e10_W_per_m_K2_s": {"300 K": 2.8, "600 K": 7.6, "900 K": 14}, "doping_at_that_power_factor_per_cm3": {"300 K": 3e+19, "600 K": 7e+19, "900 K": 1e+20}, "seebeck_coefficient_at_that_power_factor_microvolt_per_K": {"300 K": -129, "600 K": -135, "900 K": -136}, "gap_of_these_bands_eV": 5.74}, "structure": {"cell": {"a": 5.939, "c": 20.08}, "sites": [["Sr", "3a", 0, 0, 0], ["Sr", "6c", 0, 0, 0.1941], ["Ta", "6c", 0, 0, 0.4039], ["O", "6c", 0, 0, 0.3127], ["O", "18h", 0.1631, 0.8369, 0.1007]], "relaxed_in": "r²SCAN", "starting_structure": "a calculated one from the Alexandria database"}, "ground_state": {"method": "r²SCAN", "program": "dft", "energy_above_hull_meV_per_atom": 95, "magnetic_order": "none"}, "notes_on_the_results": {"notes": ["The bands are r²SCAN's, corrected by a fit to HSE06's own levels at 35 k-points. Near the edges the fit misses a point that is left out of it by about 3 meV, on average.", "The bands have a gap of 5.74 eV, against a gap of 4.88 eV in r²SCAN with spin–orbit coupling.", "Within 0.3 eV of their bottom, the conduction bands have minima at Γ (one valley).", "A null Seebeck coefficient at one doping is where the Fermi level would lie over 0.5 eV beyond the gap, which wasn't calculated.", "The remaining notes are on the crystal's structure and ground state.", "Another structure of this formula, one from the Materials Project in space group C2/c, lies 27 meV per atom below the crystal."]}, "run_times": {"this_property": ["r²SCAN+SOC single point with band energies, 5 runs (13 atoms, 4×4×4 k-mesh): from 7 s (bands at 5 k-points) to 72 s (bands at 117 k-points) on 16 vCPUs (Intel Xeon), summing to 2.0 min.", "Gaussian-process model of a hybrid's correction to the bands, 3 runs: 1 to 2 s each on 4 vCPUs (Intel Xeon), summing to 4 s.", "HSE06+SOC single point with band energies, 2 runs (13 atoms, 25 k-points, light settings): 2.2 min (bands at 12 k-points) and 5.3 min (bands at 18 k-points) on 16 vCPUs (Intel Xeon).", "BoltzTraP2, band interpolation and Boltzmann transport (13 atoms, 11 bands, 127 irreducible k-points): 5 s on 4 vCPUs (Intel Xeon).", "BoltzTraP2, band interpolation and search for valleys (13 atoms, 11 bands, 127 irreducible k-points): 2 s on 4 vCPUs (Intel Xeon).", "Together these used 2.6 vCPU-hours."]}}